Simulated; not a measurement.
{"material": "amorphous SiO₂/largely crystalline HfO₂ with an oxide layer of 50% Ra and 50% Th", "family": "dipole layers between amorphous silica and largely crystalline hafnia", "design": {"dopant": "Ra", "codopant": "Th", "share": 50}, "added_cations_1e14_per_cm2": {"Ra": 3.63, "Th": 3.63}, "method": "Learned potentials made this structure. NEP89 quenched the two films, and PET-MAD relaxed them, and then, with every mass set to 25 u, melted the middle of the stack at 5000 K, held it at 3200 K for 4.5 ps, cooled it to 1400 K in 9 ps and then to 100 K, and relaxed it. r²SCAN at 500 eV (PAW, Γ point, dipole correction) then relaxed it for up to 12 steps, towards 0.12 eV/Å. Atoms tagged 0 stayed where the potentials put them, and those tagged 2 moved as one body. The undoped stacks' and crystalline oxides' values were calculated beforehand in the DFT code, with the same PAW files. A threshold shift is the vacuum step of a blank, which is the same stack with a layer of HfO₂, less this stack's.", "check_against_measurements": "This method missed its check: for six elements, differences between mean shifts were 0.32 V off, where 0.25 was allowed and predicting no change gives 0.44. That supports a large change's direction, and not its size. The other quantities are unchecked. No measured shift was compared for Ra. No measured shift was compared for Th.", "limits": "There is no silicon channel, gate metal or fixed charge, and the layer was put at the interface by hand. The potentials have no explicit long-range electrostatics. PET-MAD's energies favour large dipoles more than r²SCAN's do, so it probably exaggerates differences between layers. The slab's free faces can set its gap. The melt's height is fixed by an assumed volume for each oxide, which the added thickness mostly repeats.", "note": "This is one small glass. Its step scatters from glass to glass by 0.6 to 1.2 V, depending on the layer, so only the mean of many is a prediction. A state's shares are as the DFT code divides it among the atoms, and another division would give other shares.", "zero_of_the_shifts": "The blank only adds HfO₂ to HfO₂, which should shift nothing, yet its vacuum step lies 0.26 ± 0.05 V from that of the stack with no layer, for an unknown cause. So the zero of these shifts is unsure by about that much, and those from the blank were mostly more negative than the measured ones.", "threshold_shift_of_all_cells_V": {"mean": -0.759, "standard_error": 0.076, "cells": 128, "mean_from_the_stack_with_no_layer": -0.494}, "r2SCAN": {"vacuum_step_hafnia_less_silica_eV": -0.576, "slab_gap_eV": 3.962, "highest_filled_state_shares": {"O": 0.94, "Si": 0.0, "Hf": 0.04, "Ra": 0.02, "Th": 0.0}, "lowest_empty_state_shares": {"O": 0.57, "Si": 0.03, "Hf": 0.11, "Ra": 0.22, "Th": 0.07}, "threshold_shift_V": -0.22, "largest_force_left_eV_per_angstrom": 0.134, "dopants": {"Ra": {"effective_coordination_number": 5.62, "oxygen_bond_angstrom": 2.771, "share_of_its_oxygens_on_Si": 0.29, "share_of_its_oxygens_on_Hf": 0.76}, "Th": {"effective_coordination_number": 4.81, "oxygen_bond_angstrom": 2.292, "share_of_its_oxygens_on_Si": 0.69, "share_of_its_oxygens_on_Hf": 0.19}}, "Si_O_Si_bridges": 41, "oxygens_on_one_Si": 14, "O_O_bonds": 0}, "structure_from_the_learned_potentials": {"cell_angstrom": [10.5, 10.5, 30.0], "elements": "O Si O O Si O O O Si O O O Si Si O O Si O O Si Si Si O O O O O O O Si Si O O Si O Si Si O Si O O O O O O O Si O O Si O Si O Si O Si O O O Si O O O Si O O Si Si O O O O O O Hf O O Hf O Hf O Hf O O Hf O O O O O O Hf O O Hf Hf O O Hf O Hf O O O O O O Hf Hf Hf O Hf O Hf Hf O Hf O O O O Hf O O O Hf Hf O O Hf O O O Hf O O Hf O O O Hf O O O Ra Th Ra O Th Ra Th O O O Th O O Ra O O O O O O", "tags": "11101001111001111000000001101101110011010000100011111010011010010000101122212222121121212211212111112211211111222112112211221221122212111222122111111111111111111111", "positions_angstrom": [[7.967, 0.016, 13.522], [7.491, 9.828, 12.123], [5.964, 6.199, 9.139], [5.727, 4.44, 7.365], [3.7, 9.92, 15.372], [9.86, 3.636, 5.965], [4.069, 10.345, 7.704], [6.065, 0.009, 11.68], [1.951, 0.46, 10.654], [6.877, 3.897, 9.74], [2.986, 0.826, 14.954], [3.89, 1.062, 5.361], [5.192, 7.603, 6.149], [0.378, 3.473, 14.312], [1.219, 4.42, 9.755], [3.334, 5.604, 9.032], [1.701, 5.809, 9.156], [2.062, 2.992, 5.714], [9.553, 6.292, 6.123], [6.739, 4.906, 8.522], [4.602, 10.347, 6.158], [10.162, 10.208, 6.591], [0.714, 2.523, 7.901], [4.682, 3.587, 5.277], [3.867, 2.398, 7.62], [7.789, 7.294, 10.335], [3.072, 1.278, 9.801], [0.279, 1.008, 5.794], [8.933, 2.282, 9.26], [8.369, 8.561, 9.486], [3.622, 2.554, 6.0], [2.62, 8.04, 12.417], [4.688, 2.399, 11.766], [7.526, 6.894, 11.885], [6.201, 0.14, 6.326], [4.479, 6.776, 8.993], [2.497, 8.07, 10.81], [0.604, 1.322, 10.311], [4.22, 1.172, 8.646], [1.483, 6.968, 10.265], [7.399, 4.626, 5.389], [4.439, 8.884, 5.451], [8.222, 4.952, 7.836], [5.248, 6.187, 5.354], [5.597, 1.331, 9.466], [1.017, 6.368, 7.83], [5.783, 4.693, 5.772], [9.318, 7.638, 8.459], [6.308, 5.929, 12.245], [9.712, 4.977, 12.345], [5.671, 1.389, 15.572], [5.854, 1.526, 11.087], [1.638, 3.038, 13.349], [8.778, 4.847, 6.289], [10.454, 2.056, 14.974], [7.301, 9.563, 6.829], [8.658, 9.953, 6.05], [9.486, 3.935, 13.566], [1.974, 9.442, 10.146], [10.303, 7.266, 7.214], [7.362, 2.132, 11.389], [10.142, 0.188, 8.145], [4.367, 7.405, 7.52], [8.142, 3.13, 10.383], [7.586, 9.566, 8.431], [0.325, 8.695, 6.561], [10.347, 1.604, 8.912], [0.586, 2.57, 6.286], [9.155, 4.191, 11.04], [6.732, 8.081, 6.426], [8.526, 9.614, 10.822], [4.056, 7.762, 10.251], [8.839, 9.323, 22.709], [5.34, 6.6, 22.908], [1.84, 8.074, 24.294], [8.873, 7.876, 18.662], [3.581, 1.679, 24.717], [0.086, 0.238, 23.187], [5.333, 4.071, 22.711], [0.086, 5.487, 23.194], [3.089, 2.77, 20.223], [5.342, 8.074, 24.298], [3.97, 7.9, 20.568], [5.79, 2.154, 19.915], [7.087, 0.236, 23.195], [3.258, 10.422, 20.962], [7.085, 1.676, 24.723], [2.319, 8.958, 15.196], [0.09, 9.37, 24.661], [1.837, 6.6, 22.906], [1.72, 0.638, 18.505], [8.919, 4.182, 20.475], [1.836, 1.35, 22.902], [8.358, 2.667, 19.325], [8.834, 2.823, 24.298], [2.168, 8.591, 20.805], [1.865, 8.251, 18.859], [0.143, 7.83, 20.597], [9.032, 9.31, 17.232], [5.122, 4.529, 18.626], [1.834, 2.822, 24.295], [7.093, 9.37, 24.671], [1.535, 5.26, 18.755], [9.227, 5.238, 18.795], [3.589, 6.93, 24.717], [3.617, 5.226, 21.104], [0.418, 2.853, 20.248], [5.213, 3.979, 20.468], [1.654, 1.267, 20.382], [5.484, 9.196, 20.609], [0.086, 1.675, 24.719], [3.587, 5.487, 23.192], [8.838, 6.6, 22.907], [1.869, 4.409, 20.499], [0.158, 6.733, 18.771], [8.836, 1.353, 22.905], [1.749, 9.411, 17.303], [0.348, 7.704, 16.894], [3.592, 9.372, 24.669], [0.091, 6.928, 24.722], [9.023, 10.302, 19.086], [8.911, 8.953, 20.577], [5.345, 9.321, 22.712], [5.337, 1.349, 22.909], [7.052, 8.009, 20.525], [8.84, 8.074, 24.295], [7.086, 5.486, 23.196], [0.083, 5.283, 21.117], [7.052, 4.912, 20.912], [3.586, 0.236, 23.192], [7.077, 4.118, 24.672], [1.843, 9.321, 22.708], [5.03, 9.338, 14.641], [5.334, 2.824, 24.297], [7.242, 0.043, 21.064], [0.28, 10.466, 21.1], [7.292, 0.967, 19.228], [8.828, 4.073, 22.714], [7.091, 6.926, 24.723], [1.834, 4.071, 22.712], [6.865, 10.387, 15.266], [0.079, 4.118, 24.668], [3.582, 4.121, 24.669], [7.534, 8.642, 16.118], [4.422, 3.064, 14.222], [2.495, 3.739, 11.397], [10.225, 2.787, 17.474], [0.136, 10.296, 16.416], [4.628, 7.172, 13.11], [4.245, 1.869, 17.862], [1.219, 6.865, 14.458], [3.747, 9.797, 16.995], [2.109, 0.57, 12.222], [8.889, 6.357, 12.555], [0.821, 0.131, 14.067], [0.785, 4.652, 15.348], [3.664, 5.229, 12.257], [6.424, 6.681, 18.152], [0.771, 5.391, 12.446], [5.774, 10.111, 18.873], [3.437, 6.447, 14.717], [7.859, 0.567, 16.972], [0.082, 8.609, 13.838], [7.021, 8.304, 12.586]]}, "structure_after_r2SCAN": {"cell_angstrom": [10.5, 10.5, 30.0], "elements": "O Si O O Si O O O Si O O O Si Si O O Si O O Si Si Si O O O O O O O Si Si O O Si O Si Si O Si O O O O O O O Si O O Si O Si O Si O Si O O O Si O O O Si O O Si Si O O O O O O Hf O O Hf O Hf O Hf O O Hf O O O O O O Hf O O Hf Hf O O Hf O Hf O O O O O O Hf Hf Hf O Hf O Hf Hf O Hf O O O O Hf O O O Hf Hf O O Hf O O O Hf O O Hf O O O Hf O O O Ra Th Ra O Th Ra Th O O O Th O O Ra O O O O O O", "tags": "11101001111001111000000001101101110011010000100011111010011010010000101122212222121121212211212111112211211111222112112211221221122212111222122111111111111111111111", "positions_angstrom": [[8.281, -0.113, 13.483], [7.69, 9.737, 12.125], [5.98, 6.215, 9.13], [5.727, 4.44, 7.365], [4.324, 9.671, 15.342], [9.86, 3.636, 5.965], [4.069, 10.345, 7.704], [6.247, -0.1, 11.68], [1.945, 0.481, 10.653], [6.915, 3.915, 9.756], [3.614, 0.555, 14.859], [3.89, 1.062, 5.361], [5.192, 7.603, 6.149], [0.762, 3.286, 14.381], [1.296, 4.383, 9.775], [3.348, 5.609, 8.98], [1.716, 5.785, 9.168], [2.062, 2.992, 5.714], [9.553, 6.292, 6.123], [6.739, 4.906, 8.522], [4.602, 10.347, 6.158], [10.162, 10.208, 6.591], [0.714, 2.523, 7.901], [4.682, 3.587, 5.277], [3.867, 2.398, 7.62], [7.917, 7.216, 10.356], [3.057, 1.287, 9.775], [0.279, 1.008, 5.794], [8.933, 2.3, 9.207], [8.39, 8.532, 9.482], [3.622, 2.554, 6.0], [2.783, 8.079, 12.424], [4.796, 2.253, 11.796], [7.8, 6.78, 11.921], [6.201, 0.14, 6.326], [4.479, 6.776, 8.993], [2.558, 8.071, 10.832], [0.585, 1.302, 10.305], [4.22, 1.172, 8.646], [1.547, 6.968, 10.273], [7.399, 4.626, 5.389], [4.439, 8.884, 5.451], [8.222, 4.952, 7.836], [5.248, 6.187, 5.354], [5.606, 1.26, 9.467], [1.017, 6.368, 7.83], [5.783, 4.693, 5.772], [9.318, 7.638, 8.459], [6.6, 5.803, 12.316], [9.973, 4.818, 12.352], [6.303, 1.087, 15.601], [5.951, 1.408, 11.08], [2.178, 3.151, 13.55], [8.778, 4.847, 6.289], [10.974, 1.798, 14.968], [7.301, 9.563, 6.829], [8.658, 9.953, 6.05], [9.898, 3.668, 13.51], [1.98, 9.446, 10.204], [10.303, 7.266, 7.214], [7.432, 2.077, 11.353], [10.142, 0.188, 8.145], [4.367, 7.405, 7.52], [8.183, 3.124, 10.378], [7.586, 9.566, 8.431], [0.325, 8.695, 6.561], [10.347, 1.604, 8.912], [0.586, 2.57, 6.286], [9.236, 4.114, 11.078], [6.732, 8.081, 6.426], [8.654, 9.568, 10.774], [4.101, 7.799, 10.216], [9.753, 8.688, 22.847], [6.254, 5.966, 23.047], [2.755, 7.44, 24.432], [9.817, 7.492, 18.671], [4.496, 1.044, 24.856], [1.001, -0.397, 23.326], [6.247, 3.436, 22.85], [1.001, 4.852, 23.333], [3.939, 2.244, 20.336], [6.256, 7.439, 24.437], [4.824, 7.356, 20.681], [6.615, 1.612, 20.11], [8.002, -0.398, 23.334], [4.131, 9.882, 21.095], [8.0, 1.041, 24.861], [2.975, 8.667, 15.207], [1.004, 8.735, 24.8], [2.752, 5.965, 23.044], [2.542, 0.205, 18.637], [9.831, 3.65, 20.62], [2.75, 0.716, 23.04], [9.208, 2.168, 19.481], [9.748, 2.188, 24.437], [3.041, 8.085, 20.885], [2.724, 7.828, 18.914], [1.019, 7.266, 20.656], [9.723, 9.009, 17.297], [6.036, 4.002, 18.787], [2.748, 2.188, 24.434], [8.007, 8.735, 24.81], [2.406, 4.787, 18.885], [10.095, 4.796, 18.966], [4.503, 6.296, 24.856], [4.503, 4.658, 21.255], [1.276, 2.328, 20.409], [6.115, 3.456, 20.62], [2.535, 0.758, 20.532], [6.392, 8.593, 20.72], [1.0, 1.041, 24.857], [4.502, 4.852, 23.331], [9.753, 5.966, 23.046], [2.746, 3.888, 20.615], [1.046, 6.276, 18.811], [9.751, 0.719, 23.044], [2.528, 9.033, 17.399], [1.256, 7.243, 16.912], [4.506, 8.738, 24.808], [1.005, 6.293, 24.861], [9.847, 9.875, 19.206], [9.81, 8.453, 20.649], [6.259, 8.686, 22.851], [6.252, 0.715, 23.047], [7.994, 7.449, 20.609], [9.755, 7.439, 24.434], [8.001, 4.851, 23.335], [0.992, 4.72, 21.286], [7.961, 4.368, 21.083], [4.501, -0.398, 23.33], [7.991, 3.484, 24.811], [2.758, 8.687, 22.847], [5.639, 9.06, 14.626], [6.248, 2.19, 24.436], [8.119, -0.532, 21.203], [1.193, 9.863, 21.219], [8.089, 0.483, 19.386], [9.742, 3.438, 22.853], [8.006, 6.292, 24.862], [2.748, 3.437, 22.85], [7.447, 10.066, 15.331], [0.994, 3.484, 24.807], [4.497, 3.487, 24.808], [8.285, 8.339, 16.131], [4.97, 2.925, 14.292], [2.692, 3.698, 11.425], [11.046, 2.226, 17.619], [0.88, 9.964, 16.58], [4.838, 7.042, 12.964], [5.063, 1.477, 17.965], [1.606, 6.585, 14.658], [4.436, 9.564, 16.961], [2.14, 0.684, 12.203], [9.162, 6.217, 12.583], [1.411, -0.165, 14.192], [0.931, 4.455, 15.499], [3.942, 5.296, 11.905], [7.607, 5.984, 18.323], [1.025, 5.244, 12.404], [6.626, 9.551, 19.016], [3.809, 6.064, 14.565], [8.513, 0.212, 17.138], [0.468, 8.387, 14.181], [7.301, 8.2, 12.595]]}, "run_times": ["melt and quench of 2 cells with the learned potential PET-MAD, 64 runs (164 atoms): 2,146 to 8,077 s each on 4 vCPUs (AMD EPYC, Intel Xeon).", "r²SCAN relaxation, 128 runs (164 atoms): 296 to 2,464 s each on 16 vCPUs (AMD EPYC, Intel Xeon).", "HSE06 single point, 4 runs (164 atoms): 992 to 1,272 s each on 16 vCPUs (Intel Xeon)."]}